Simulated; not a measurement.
{"material": "amorphous SiO₂/largely crystalline HfO₂ with an oxide layer of Sn, at 3.6×10¹⁴ cations/cm²", "family": "thinner and thicker dipole layers between amorphous silica and largely crystalline hafnia", "design": {"dopant": "Sn", "codopant": null, "share": 50, "cations": 4}, "added_cations_1e14_per_cm2": {"Sn": 3.63}, "method": "Learned potentials made this structure. NEP89 quenched the two films, and PET-MAD relaxed them, and then, with every mass set to 25 u, melted the middle of the stack at 5000 K, held it at 3200 K for 4.5 ps, cooled it to 1400 K in 9 ps and then to 100 K, and relaxed it. r²SCAN at 500 eV (PAW, Γ point, dipole correction) then relaxed it for up to 12 steps, towards 0.12 eV/Å. Atoms tagged 0 stayed where the potentials put them, and those tagged 2 moved as one body. The undoped stacks' and crystalline oxides' values were calculated beforehand in the DFT code, with the same PAW files. A threshold shift is the vacuum step of a blank, which is the same stack with a layer of HfO₂, less this stack's. The blank's layer has as many cations as this one. What HSE06 adds to the blank is taken from a blank with eight. No cell was tested for whether bonds still join the silica to the hafnia.", "check_against_measurements": "At this dose the method failed its check. With La, Al and Y, mean shifts from the blank were 0.165 V off, where predicting no shift gives 0.166, though the three came out in the measured order. From the stack with no layer, which wasn't the check's zero, they were 0.05 V off. The measured values were interpolated or scaled from other doses, and the other elements and quantities are unchecked at this one. No measured shift was compared for Sn.", "limits": "There is no silicon channel, gate metal or fixed charge, and the layer was put at the interface by hand. The potentials have no explicit long-range electrostatics. PET-MAD's energies favour large dipoles more than r²SCAN's do, so it probably exaggerates differences between layers. The slab's free faces can set its gap. The melt's height is fixed by an assumed volume for each oxide, which the added thickness mostly repeats.", "note": "This is one small glass. Its step scatters from glass to glass by 0.6 to 1.2 V, depending on the layer, so only the mean of many is a prediction. A state's shares are as the DFT code divides it among the atoms, and another division would give other shares.", "zero_of_the_shifts": "The blank only adds HfO₂ to HfO₂, which should shift nothing, yet its vacuum step lies 0.21 ± 0.05 V from that of the stack with no layer, for an unknown cause. So the zero of these shifts is unsure by about that much, and those from the blank were mostly more negative than the measured ones. This layer's mean shift is negative from the blank and positive from the stack with no layer, so the calculation doesn't show which way it moves a threshold.", "threshold_shift_of_all_cells_V": {"mean": -0.082, "standard_error": 0.066, "cells": 118, "mean_from_the_stack_with_no_layer": 0.111}, "r2SCAN": {"vacuum_step_hafnia_less_silica_eV": -1.56, "slab_gap_eV": 3.394, "highest_filled_state_shares": {"O": 0.96, "Si": 0.02, "Hf": 0.01, "Sn": 0.02}, "lowest_empty_state_shares": {"O": 0.55, "Si": 0.02, "Hf": 0.09, "Sn": 0.33}, "threshold_shift_V": 0.163, "largest_force_left_eV_per_angstrom": 0.29, "dopants": {"Sn": {"effective_coordination_number": 4.89, "oxygen_bond_angstrom": 2.023, "share_of_its_oxygens_on_Si": 0.42, "share_of_its_oxygens_on_Hf": 0.58}}, "Si_O_Si_bridges": 43, "oxygens_on_one_Si": 10, "O_O_bonds": 0}, "structure_from_the_learned_potentials": {"cell_angstrom": [10.5, 10.5, 28.0], "elements": "O Si Si Si O O O Si O O O Si Si O Si O Si Si Si O Si O O Si O O O Si Si O O O O O Si O O Si O O Si O O O O Si O O Si O O O O Si O Si O O O Si Si O O Si O O O O O O O O O O O O O O O Hf O O O Hf O O O Hf O O Hf O Hf O O O O Hf O O O Hf O O Hf O O Hf Hf Hf O O O Hf O Hf O O O O O Hf Hf Hf Hf O O O Hf Hf O O Hf O O O Hf Hf Hf O Hf O O O Sn O O O O O Sn O Sn O O Sn", "tags": "001111000001101110010001101001100011101001111100110101001111100011011110122121111112121212212111211222211221211221212212121221111222122211212221111111111111", "positions_angstrom": [[3.377, 3.662, 6.013], [4.443, 4.417, 6.997], [7.136, 6.503, 9.189], [3.06, 8.89, 15.052], [3.79, 5.799, 11.058], [1.28, 6.032, 11.767], [4.053, 10.207, 8.462], [3.452, 9.07, 7.459], [10.32, 10.194, 5.827], [0.429, 7.787, 7.11], [9.6, 4.135, 7.325], [3.672, 9.053, 12.284], [4.613, 0.319, 9.829], [0.727, 4.237, 5.369], [5.903, 4.036, 13.993], [3.669, 9.737, 13.786], [0.965, 7.604, 11.438], [1.226, 7.245, 8.458], [0.24, 4.218, 8.443], [4.904, 2.83, 14.296], [5.361, 7.169, 6.941], [0.87, 9.965, 8.282], [9.397, 2.346, 5.336], [8.462, 7.838, 11.545], [0.554, 1.417, 10.236], [4.699, 8.564, 6.555], [7.364, 1.009, 12.067], [9.644, 3.925, 5.738], [10.428, 0.563, 8.957], [2.153, 8.531, 12.002], [8.934, 0.181, 9.673], [4.219, 6.012, 6.874], [7.773, 5.666, 7.969], [6.551, 6.678, 5.949], [0.031, 2.75, 11.121], [3.764, 1.678, 9.752], [10.339, 3.858, 9.931], [0.819, 9.331, 6.782], [1.586, 9.1, 18.172], [2.749, 7.837, 8.297], [1.814, 3.294, 6.216], [8.342, 7.145, 10.056], [6.238, 8.093, 14.89], [1.58, 9.429, 15.382], [5.653, 5.204, 12.78], [2.513, 4.988, 11.747], [6.019, 4.172, 6.604], [0.948, 5.666, 8.555], [7.607, 0.144, 10.669], [6.24, 0.404, 9.802], [9.992, 1.498, 7.703], [10.018, 8.049, 12.016], [1.41, 1.772, 5.806], [3.771, 3.236, 9.909], [2.364, 9.515, 6.331], [7.235, 5.285, 6.459], [3.018, 4.483, 13.186], [0.722, 3.075, 12.592], [0.744, 7.836, 9.864], [8.155, 2.197, 12.827], [5.233, 5.089, 11.195], [4.112, 3.984, 8.522], [5.928, 7.349, 8.469], [10.37, 1.303, 6.122], [6.402, 5.587, 10.277], [8.967, 2.739, 11.553], [1.483, 3.366, 7.814], [7.623, 9.185, 11.332], [4.1, 10.108, 11.166], [7.824, 7.088, 12.821], [2.404, 3.758, 10.643], [8.346, 4.826, 5.343], [1.374, 4.551, 15.25], [3.408, 5.252, 20.847], [10.407, 0.002, 20.844], [8.614, 1.338, 18.961], [6.907, 7.78, 20.656], [3.546, 3.975, 16.688], [1.726, 6.651, 19.042], [3.386, 7.954, 18.512], [8.661, 6.614, 18.995], [1.655, 1.381, 18.892], [8.881, 9.079, 18.454], [10.408, 3.778, 22.232], [3.501, 1.287, 17.006], [8.656, 2.485, 22.604], [10.499, 6.396, 17.154], [1.658, 1.115, 21.126], [1.556, 3.853, 18.38], [5.157, 7.737, 22.612], [3.408, 3.777, 22.229], [8.734, 3.861, 18.789], [5.159, 1.114, 21.126], [3.799, 9.233, 16.529], [9.827, 3.533, 16.558], [6.918, 1.292, 16.978], [3.406, 2.526, 20.643], [8.609, 5.268, 17.178], [5.17, 1.372, 18.982], [1.661, 4.925, 22.663], [3.408, 10.499, 20.84], [8.658, 6.37, 21.143], [1.657, 2.484, 22.597], [5.507, 5.221, 15.112], [3.04, 3.31, 14.817], [8.658, 10.181, 22.66], [10.408, 5.254, 20.851], [6.928, 7.954, 18.569], [10.407, 9.034, 22.239], [1.693, 0.248, 16.858], [5.174, 6.634, 18.99], [5.158, 2.484, 22.598], [10.4, 2.53, 20.645], [1.737, 5.355, 17.085], [5.158, 4.924, 22.662], [10.454, 7.817, 18.588], [10.399, 7.781, 20.657], [8.655, 7.738, 22.618], [3.444, 6.471, 17.141], [6.906, 2.528, 20.644], [5.018, 3.518, 10.931], [8.657, 1.118, 21.129], [6.972, 2.714, 18.518], [5.16, 6.366, 21.14], [6.909, 3.777, 22.231], [1.652, 1.893, 15.196], [5.017, 9.164, 18.84], [9.113, 1.772, 14.082], [5.214, 0.062, 17.407], [3.408, 9.033, 22.235], [6.91, 5.253, 20.848], [1.659, 10.18, 22.657], [10.279, 2.554, 18.436], [5.157, 10.18, 22.658], [1.655, 7.738, 22.61], [8.66, 4.926, 22.664], [5.257, 5.289, 17.316], [3.369, 2.705, 18.494], [6.908, 9.032, 22.238], [3.262, 7.328, 14.668], [1.658, 6.367, 21.14], [6.909, 10.5, 20.844], [3.405, 7.778, 20.655], [6.776, 9.322, 17.094], [8.498, 10.435, 16.983], [8.694, 5.844, 15.257], [4.778, 7.881, 12.254], [10.292, 0.915, 17.025], [9.087, 9.171, 15.518], [6.911, 6.566, 17.149], [0.031, 3.03, 14.67], [6.911, 4.057, 17.003], [5.072, 6.905, 13.923], [5.09, 3.867, 18.747], [7.284, 3.407, 13.5], [8.138, 7.637, 14.737]]}, "structure_after_r2SCAN": {"cell_angstrom": [10.5, 10.5, 28.0], "elements": "O Si Si Si O O O Si O O O Si Si O Si O Si Si Si O Si O O Si O O O Si Si O O O O O Si O O Si O O Si O O O O Si O O Si O O O O Si O Si O O O Si Si O O Si O O O O O O O O O O O O O O O Hf O O O Hf O O O Hf O O Hf O Hf O O O O Hf O O O Hf O O Hf O O Hf Hf Hf O O O Hf O Hf O O O O O Hf Hf Hf Hf O O O Hf Hf O O Hf O O O Hf Hf Hf O Hf O O O Sn O O O O O Sn O Sn O O Sn", "tags": "001111000001101110010001101001100011101001111100110101001111100011011110122121111112121212212111211222211221211221212212121221111222122211212221111111111111", "positions_angstrom": [[3.377, 3.662, 6.013], [4.443, 4.417, 6.997], [7.177, 6.547, 9.154], [2.8, 8.67, 14.891], [3.953, 5.711, 10.806], [1.399, 6.105, 11.565], [4.053, 10.207, 8.462], [3.452, 9.07, 7.459], [10.32, 10.194, 5.827], [0.429, 7.787, 7.11], [9.6, 4.135, 7.325], [3.645, 8.974, 12.243], [4.644, 0.26, 9.832], [0.727, 4.237, 5.369], [5.719, 3.736, 13.765], [3.605, 9.564, 13.781], [0.946, 7.664, 11.362], [1.226, 7.245, 8.458], [0.24, 4.218, 8.443], [4.612, 2.565, 13.728], [5.361, 7.169, 6.941], [0.87, 9.965, 8.282], [9.397, 2.346, 5.336], [8.471, 7.826, 11.484], [0.556, 1.382, 10.248], [4.699, 8.564, 6.555], [7.323, 1.06, 11.849], [9.644, 3.925, 5.738], [10.428, 0.563, 8.957], [2.084, 8.666, 11.879], [8.947, 0.138, 9.626], [4.219, 6.012, 6.874], [7.773, 5.666, 7.969], [6.551, 6.678, 5.949], [0.097, 2.716, 11.135], [3.776, 1.614, 9.824], [10.393, 3.825, 9.947], [0.819, 9.331, 6.782], [1.348, 8.711, 17.949], [2.749, 7.837, 8.297], [1.814, 3.294, 6.216], [8.376, 7.271, 9.941], [5.806, 7.499, 14.752], [1.335, 9.269, 15.138], [5.717, 5.027, 12.674], [2.632, 5.085, 11.565], [6.019, 4.172, 6.604], [0.948, 5.666, 8.555], [7.605, 0.082, 10.57], [6.26, 0.304, 9.676], [9.992, 1.498, 7.703], [10.009, 7.999, 11.999], [1.41, 1.772, 5.806], [3.834, 3.177, 9.886], [2.364, 9.515, 6.331], [7.235, 5.285, 6.459], [3.12, 4.797, 13.099], [0.863, 2.921, 12.604], [0.672, 7.89, 9.803], [8.122, 2.088, 12.76], [5.385, 4.999, 11.07], [4.112, 3.984, 8.522], [5.928, 7.349, 8.469], [10.37, 1.303, 6.122], [6.584, 5.555, 10.252], [9.066, 2.801, 11.68], [1.483, 3.366, 7.814], [7.646, 9.196, 11.366], [4.255, 10.015, 11.194], [7.771, 6.938, 12.608], [2.49, 3.714, 10.674], [8.346, 4.826, 5.343], [1.218, 4.346, 14.982], [3.197, 4.841, 20.608], [10.196, -0.41, 20.604], [8.396, 0.928, 18.719], [6.695, 7.368, 20.417], [3.317, 3.549, 16.447], [1.528, 6.25, 18.795], [3.18, 7.558, 18.262], [8.448, 6.226, 18.766], [1.421, 0.991, 18.68], [8.695, 8.676, 18.133], [10.196, 3.367, 21.993], [3.301, 0.87, 16.852], [8.445, 2.073, 22.365], [10.284, 6.028, 16.933], [1.446, 0.704, 20.887], [1.361, 3.461, 18.185], [4.945, 7.326, 22.373], [3.197, 3.366, 21.99], [8.509, 3.462, 18.568], [4.948, 0.703, 20.887], [3.516, 8.839, 16.401], [9.73, 3.268, 16.389], [6.688, 0.907, 16.727], [3.195, 2.114, 20.404], [8.392, 4.914, 16.963], [4.991, 0.968, 18.762], [1.45, 4.513, 22.424], [3.196, 10.088, 20.601], [8.446, 5.959, 20.904], [1.445, 2.073, 22.358], [5.138, 4.754, 14.952], [2.857, 3.13, 14.506], [8.446, 9.77, 22.421], [10.197, 4.843, 20.612], [6.706, 7.563, 18.335], [10.195, 8.623, 22.0], [1.466, -0.074, 16.71], [4.941, 6.235, 18.758], [4.946, 2.072, 22.359], [10.189, 2.118, 20.406], [1.518, 4.976, 16.892], [4.947, 4.512, 22.423], [10.25, 7.431, 18.36], [10.187, 7.37, 20.418], [8.443, 7.327, 22.379], [3.237, 6.07, 16.887], [6.695, 2.116, 20.405], [5.162, 3.432, 10.802], [8.446, 0.706, 20.89], [6.753, 2.309, 18.281], [4.948, 5.955, 20.901], [6.698, 3.365, 21.992], [1.557, 1.679, 15.084], [4.818, 8.758, 18.632], [9.056, 1.501, 13.954], [4.995, -0.341, 17.205], [3.196, 8.621, 21.996], [6.698, 4.841, 20.609], [1.447, 9.768, 22.418], [10.06, 2.189, 18.231], [4.945, 9.768, 22.419], [1.443, 7.327, 22.371], [8.448, 4.514, 22.425], [5.038, 4.878, 17.102], [3.156, 2.318, 18.268], [6.696, 8.621, 21.999], [2.786, 7.122, 14.482], [1.446, 5.956, 20.901], [6.697, 10.088, 20.604], [3.194, 7.366, 20.416], [6.559, 8.925, 16.868], [8.272, 10.069, 16.713], [8.42, 5.52, 15.06], [4.545, 7.652, 12.231], [10.052, 0.594, 16.779], [8.705, 8.885, 15.162], [6.68, 6.168, 16.949], [-0.06, 2.756, 14.551], [6.708, 3.668, 16.784], [4.506, 6.429, 13.781], [4.868, 3.461, 18.521], [7.17, 3.134, 13.549], [7.737, 7.28, 14.538]]}, "run_times": ["melt and quench of 2 cells with the learned potential PET-MAD, 64 runs (156 atoms): 2,024 to 5,084 s each on 4 vCPUs (AMD EPYC, Intel Xeon).", "r²SCAN relaxation, 128 runs (156 atoms): 91 to 918 s each on 16 vCPUs (AMD EPYC, Intel Xeon).", "HSE06 single point, 4 runs (156 atoms): 401 to 711 s each on 16 vCPUs (AMD EPYC, Intel Xeon)."]}